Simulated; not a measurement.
{"formula": "Li2RhF6", "space_group": "P4_2/mnm", "property": "dielectric response", "method": {"name": "PBEsol+U (U = 3.5 eV on Rh) perturbation theory, at 0 K, in its magnetic order", "program": "dft", "known_error": "In our tests of PBEsol on magnetic insulators, nearly all with a U, the electronic permittivity was typically 17% above the measured one (17 crystals, whose mean errors ran from 5 to 40%), and the static one typically 15% off, mostly too high, and at worst by about 43% (19, many measured at room temperature), but no tested crystal had a moment on a 4d or 5d metal."}, "notes": ["The indices and the reflectance, at normal incidence, hold well below the gap and above the vibrations, and the polarisability is by Clausius and Mossotti's relation. A single permittivity is a mean over directions, and the single index and the reflectance follow from the mean electronic permittivity. The principal indices are listed lowest first, and the birefringence is their spread.", "Tensors have x along a and y in the plane of a and b, and a Born tensor is that of the atom at its site's listed position, with a row for each direction of the field. An element's sites are numbered in the structure's order.", "The listed frequencies are harmonic, at Γ and transverse, with each degenerate set given once, and a negative one is imaginary. Stability away from Γ wasn't calculated.", "The remaining notes are on the crystal's structure and ground state.", "r²SCAN can choose the wrong magnetic order, or give one to a crystal that really has none."], "caution": "Some of these results are doubtful; see the notes after them.", "structure": {"cell": {"a": 4.609, "c": 9.041}, "sites": [["Li", "4e", 0, 0, 0.3335], ["Rh", "2a", 0, 0, 0], ["F", "4f", 0.2917, 0.2917, 0], ["F", "8j", 0.3042, 0.3042, 0.3401]], "relaxed_in": "r²SCAN", "starting_structure": "a measured one from the Crystallography Open Database"}, "values": {"static_permittivity": null, "electronic_permittivity": 2.86, "ionic_permittivity": null, "refractive_index": 1.69, "principal_refractive_indices": [1.68, 1.68, 1.715], "birefringence": 0.035, "reflectance_below_the_gap": 0.066, "electronic_polarisability_Å3_per_formula_unit": 8.91, "static_permittivity_tensor": null, "electronic_permittivity_tensor": [[2.82, 0, 0], [0, 2.82, 0], [0, 0, 2.94]], "born_charges_e": [{"site": "Li", "mean": 1.24, "tensor": [[1.22, 0.08, 0], [0.08, 1.22, 0], [0, 0, 1.27]]}, {"site": "Rh", "mean": 3.36, "tensor": [[3.31, 0.38, 0], [0.38, 3.31, 0], [0, 0, 3.45]]}, {"site": "F1", "mean": -0.99, "tensor": [[-1.25, -0.72, 0], [-0.72, -1.25, 0], [0, 0, -0.47]]}, {"site": "F2", "mean": -0.96, "tensor": [[-0.82, -0.28, -0.41], [-0.28, -0.82, -0.41], [-0.4, -0.4, -1.26]]}], "infrared_active_frequencies_cm-1": [79, 228, 235, 261, 287, 304, 331, 336, 354, 562, 564, 580], "permittivity_that_each_adds": null, "other_optical_frequencies_cm-1": [-81, 61, 99, 119, 138, 161, 213, 238, 239, 244, 251, 267, 272, 278, 283, 332, 347, 367, 370, 458, 537, 549, 587, 588, 641], "highest_polar_longitudinal_frequency_cm-1": 649}, "ground_state": {"method": "r²SCAN", "program": "dft", "energy_above_hull_meV_per_atom": 0, "magnetic_order": "ferromagnetic", "kind_of_order_is_decided_in_this_method": false}, "notes_on_the_results": {"notes": ["In r²SCAN the gap is under 0.3 eV, so the crystal was relaxed again in PBEsol+U, with a U of 3.5 eV on Rh. These results are for that crystal, and the structure that is given is the one from which it began. The new cell is 1.4% larger, and its gap on the k-mesh is 0.94 eV.", "The least direct gap is only 0.96 eV in PBEsol+U, whose gaps are usually too narrow, so the electronic permittivity and the figures that grow with it may be too large. In our tests r²SCAN's ε∞ was 7% above measurement in GaAs, but 29% in Cu₂O, whose band edge has d states.", "The static permittivity is too unsure to count as a result. A vibration at Γ is imaginary, at 81i cm⁻¹, so in PBEsol+U the crystal would distort, unless zero-point motion or heat holds it. The ions' response holds only at a minimum. Moving the atoms along the vibration at 81i cm⁻¹ would lower the space group to P2_1/c or C2/m, or further, depending on how its components are combined. As calculated, the static permittivity would be 7.44 in the plane of a and b and 6.37 along c, with a mean of 7.08.", "The lowest optical vibration's kinetic energy is 57% F and 43% Li, and the highest one's 65% F and 32% Rh.", "By site, the lowest vibration's kinetic energy is 55% F2 and 43% Li.", "With so narrow a gap the electronic permittivity can be far off.", "The structure's symmetry forbids piezoelectricity.", "The remaining notes are on the crystal's structure and ground state.", "The magnetic order is undecided, since the lowest states are too close to rank with confidence.", "The gap depends on the order: in r²SCAN and on the same k-points, another state, with opposed spins and no net moment, has a gap that is 0.16 eV wider.", "Without a U, the gap in r²SCAN of a compound with moments on an open d shell can be several times too narrow.", "The ground state leaves out spin–orbit coupling, which is strong on Rh, and can change or remove the moments, and with them the order and any gap."]}, "run_times": {"this_property": ["PBEsol+U single point, 6 runs (18 atoms, spin-polarised): from 7 s (32 k-points, light settings) to 26 s (256 k-points) on 4 vCPUs (AMD EPYC), summing to 77 s.", "PBEsol+U search for the lowest filling of the orbitals, 2 runs (18 atoms, 18 k-points, spin-polarised, light settings): 6 to 85 s each on 4 vCPUs (AMD EPYC).", "PBEsol+U relaxation (18 atoms, 100 k-points, spin-polarised, 6 steps): 10 s on 16 vCPUs (AMD EPYC).", "PBEsol+U single point with band energies (18 atoms, 192 k-points, bands at 73 k-points, spin-polarised): 9 s on 16 vCPUs (AMD EPYC).", "PBEsol+U single point with band energies (18 atoms, 192 k-points, bands at 6 k-points, spin-polarised): 20 s on 4 vCPUs (AMD EPYC).", "PBEsol+U DFPT Γ-point phonons, permittivity and Born charges with their ground state (18 atoms, 128 k-points, further k-points of its own for the field's response, spin-polarised): 2.1 min on 16 vCPUs (AMD EPYC).", "Together these used 51 vCPU-minutes."]}}